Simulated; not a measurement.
{"formula": "Sb2Te2O7", "space_group": "C2/m", "property": "Mössbauer parameters", "of": {"nucleus": "121Sb"}, "method": {"name": "r²SCAN+rVV10", "program": "dft", "known_error": "In our tests its isomer shifts missed 16 measured ones by 0.5 mm/s on average, and its quadrupole couplings missed 83 measured ones of various elements, three of them Sb's, by 10% in the median."}, "notes": ["The parameters are for atoms at rest. Velocities are for the γ ray of 37.13 keV. The coupling is eQVzz, for the ground level's tabulated quadrupole moment Q of −543 mb (Stone, IAEA, INDC(NDS)-0833, 2021).", "The isomer shift is against InSb, from the density at the nucleus by a straight line that is fitted to the measured shifts of 16 sites. In our tests that line put InSb itself at +0.47 mm/s, and not at zero. How well it ranks similar crystals hasn't been tested.", "Spin–orbit coupling is left out, which can move the gradients at and beside Sb and Te. In our tests it moved some heavy elements' by next to nothing, and Bi's in Bi₂Se₃ by over half.", "The remaining notes are on the crystal's structure and ground state.", "The gap in r²SCAN+rVV10 is typically 20 to 30% too narrow, by our tests."], "values": {"sites": {"Sb": {"isomer_shift_mm_per_s": -6.0, "quadrupole_coupling_mm_per_s": 17.58, "Vzz_1e21_V_per_m2": -40.1, "asymmetry": 0.34, "Vzz_axis": "along b"}}}, "structure": {"cell": {"a": 8.134, "b": 7.549, "c": 5.798, "beta": 100.29}, "sites": [["Sb", "4g", 0, 0.2847, 0], ["Te", "4i", 0.2443, 0, 0.5604], ["O", "2c", 0, 0, 0.5], ["O", "4i", 0.4768, 0, 0.2106], ["O", "8j", 0.2476, 0.1914, 0.7713]], "relaxed_in": "r²SCAN+rVV10", "starting_structure": "a calculated one from the Alexandria database"}, "ground_state": {"method": "r²SCAN+rVV10", "program": "dft", "energy_above_hull_meV_per_atom": 124, "magnetic_order": "none"}, "notes_on_the_results": {"notes": ["By Löwdin's projections, Sb's valence shell holds 1.77 s and 1.83 p electrons, of which the p orbital along the axis of Vzz holds 0.80 electrons, and the two across it 0.51 each on average. These counts move charge from anions to cations, so they compare only between sites with like neighbours, and to about 0.03 electron. In our tests such counts followed large changes of a gradient, but not always those of about 10%. In a few test crystals an s electron was worth about −19 mm/s of shift, and a p electron +1."]}, "run_times": {"this_property": ["r²SCAN+rVV10 single point with electric field gradients (11 atoms, 240 k-points): 7 s on 16 vCPUs (AMD EPYC).", "r²SCAN+rVV10 single point (11 atoms, 240 k-points): 10 s on 16 vCPUs (AMD EPYC).", "Together these used 4.5 vCPU-minutes."]}}